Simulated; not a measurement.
{"formula": "Mn2TaGe", "space_group": "I4/mmm", "property": "orbital make-up of the electronic states", "method": {"name": "r²SCAN, with Löwdin's projections of the states", "program": "our DFT code", "known_error": "In our tests on 61 crystals, our DFT code and VASP agreed within 0.05 eV on a centre and 1 point on a share nine times in ten, but another choice of orbitals often changes a share by 10 to 60% of itself, and typically moves a centre by 0.1 eV, or by 0.3 for an early metal's d and 0.7 for a metal's p."}, "notes": ["Our DFT code projects the states on free atoms' orbitals, made orthogonal by Löwdin's method, and our own script averages over energy, so counts and shares are approximate.", "A shell's centre is the mean energy of the middle 80% of its filled states, over all its element's atoms, and its marks are the means around their 10% and 90% points. Its count includes its share of the bonds, so a formally empty shell has one too.", "Energies are from the Fermi level, and states are counted down to −12 eV, or −17 for Ta 5d, Ge 4s and Ge 4p. A shell may have gaps between its marks, so its centre is a mean and needn't be a level. Weight in a distant band can pull a mark far out, and the centre too.", "Densities of states are of both spins, and are converged to about 5%, except beside narrow peaks and in dips. Those at the Fermi level are averaged over about 0.1 eV, so beside a steep edge they take in its tail.", "The rest of the states lies in shells that aren't named, such as most elements' outer s, or in no orbital, as between the atoms. Most metals' empty p shells aren't projected on, so their neighbours' counts and shares take in part of that weight.", "These states are calculated without spin–orbit coupling, which would split Ta 5d.", "The remaining notes are on the crystal's structure and ground state.", "r²SCAN can give a metal moments that are too large, or that the real one lacks, and can choose the wrong order.", "r²SCAN's large moments on Mn made several metals' volumes over 5% too large in our tests."], "caution": "The crystal's structure or ground state is in some doubt; see the notes after the results.", "structure": {"cell": {"a": 3.79, "c": 8.332}, "sites": [["Mn", "4d", 0, 0.5, 0.25], ["Ta", "2a", 0, 0, 0], ["Ge", "2b", 0, 0, 0.5]], "relaxed_in": "r²SCAN", "starting_structure": "a calculated one from the Alexandria database"}, "values": {"filled_shells": {"Mn 3d": {"electrons_per_atom": 5.6, "centre_eV": -2.92, "lower_mark_eV": -4.4, "upper_mark_eV": -0.8}, "Ta 5d": {"electrons_per_atom": 4.4, "centre_eV": -2.47, "lower_mark_eV": -6.0, "upper_mark_eV": -0.5}, "Ge 4s": {"electrons_per_atom": 1.4, "centre_eV": -9.77, "lower_mark_eV": -11.0, "upper_mark_eV": -4.8}, "Ge 4p": {"electrons_per_atom": 3.2, "centre_eV": -4.14, "lower_mark_eV": -6.3, "upper_mark_eV": -1.5}}, "states_at_the_fermi_level_per_eV_per_atom": 0.61, "mean_states_per_eV_per_atom_in_ranges_from_the_fermi_level": {"−1.5 to 0 eV": 0.8, "−0.3 to 0 eV": 0.54, "0 to 0.3 eV": 0.55, "0 to 1.5 eV": 0.77}, "shares_at_the_fermi_level_percent": {"Mn 3d": 53, "Ta 5d": 23, "Ge 4p": 7, "the rest": 17}, "states_at_the_fermi_level_per_eV_per_atom_of_its_element": {"Mn 3d": 0.65, "Ta 5d": 0.55, "Ge 4s": 0.011, "Ge 4p": 0.18}}, "ground_state": {"method": "r²SCAN", "program": "our DFT code", "energy_above_hull_meV_per_atom": 171, "magnetic_order": "antiferromagnetic", "kind_of_order_is_decided_in_this_method": false}, "notes_on_the_results": {"notes": ["Within 1.5 eV of the Fermi level the density of states, per eV and atom and averaged over about 0.1 eV, is highest (1.45) at +1.45 eV. Within 1.5 eV of the Fermi level it is lowest (0.41) at the lower end of that range.", "The remaining notes are on the crystal's structure and ground state.", "The crystal's relaxation began in space group Fm-3m with 4 atoms in the primitive cell, and didn't keep that symmetry.", "The magnetic order is undecided, since the lowest states are too close to rank with confidence.", "Against the structure on which the magnetic orders were first compared, the lowest one's relaxation strains the crystal by up to 24.8%."]}, "run_times": {"this_property": ["Our DFT code, r²SCAN single point with density of states (8 atoms, 405 k-points, 2,312-point k-mesh for the density of states, spin-polarised): 16 s on 16 vCPUs (AMD EPYC)."]}}